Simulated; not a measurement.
{"conductor": "TaN (rock salt)", "space_group": "Fm-3m (225)", "shape": "a free-standing (110) film", "atoms_in_the_bare_cut's_repeat": "Ta5N5", "nominal_thickness_nm_at_r²SCAN's_lattice": 0.78, "series": ["The (110) films of TaN (rock salt)", "Conductors' bare films of about 0.7 nm in thickness"], "about": "The ballistic conductance counts the channels that are open along the current, with the atoms at rest. It's the most that this perfect periodic structure could pass, with ideal contacts, and isn't a resistivity: a real line conducts far less once it's longer than a mean free path, and roughness can scatter its surface's states most.", "method": "Plane-wave PAW DFT in VASP, in r²SCAN, PBEsol and RPBE, at 450 eV, with the datasets N and Ta_pv, about 15 Å of vacuum and no dipole correction. The structure is r²SCAN's, and in PBEsol and RPBE it's scaled evenly to that method's own bulk volume, without being relaxed again. The self-consistent run, which gives the work function, has a Gaussian smearing of 0.06 eV, and k-points that span 60 Å or more. In its fixed potential we took the bands and their slopes at 2850 k-points in r²SCAN, on a mesh that is 3 times as fine near the Fermi level. Our own script then continued each level linearly across its cell of that mesh, found the chemical potential at 300 K, and averaged the number of open channels over the electrons' energies. The bulk's values are calculated likewise, along the same direction. The nominal thickness is that of a layer that holds the conductor's atoms at the bulk's mean volume for an atom. The excess energy is at 0 K, over as much of the bulk crystal as its atoms make. 1 fΩ m² is 10⁻¹⁵ Ω m², and one quantum is 77.5 µS.", "structure_found_by": "It's a flat cut through the crystal. It keeps r²SCAN's bulk lattice along its plane, in the shortest repeat. PBEsol relaxed all its atoms, both as cut and from a shaken start with no symmetry. The shaken one ended 0.093 eV lower, and r²SCAN then relaxed that. Longer repeats and other packings weren't searched, so it needn't be the lowest form, and a real film might reconstruct or break up. r²SCAN's relaxation has 0.1 eV of smearing, and k-points that span 40 Å or more. With those it also tried a start with parallel moments and one with mixed signs. The cell is 0.034 eV lower with moments, so it was relaxed again with them, and the other methods start from those. Each method's final run also started from larger moments, whose state is taken, with no further relaxation, if it's over 3 meV lower. Another magnetic order may be lower still.", "tests": "Our sums gave free electrons' exact conductance within 1% in one, two and three dimensions, but they can miscount at a node or a small gap, usually upwards, unless the mesh there is very fine. Several metals' bulk conductances are within about 1% of those that a second code, our DFT code, gave by another method, and CoSi's and CuAl2's within 3%. A finer mesh moved most tested bulks' by at most about 1%. In seven films, of Cu, Ru, Mo, NiAl, MoP, CoSi and NbAs, a cutoff of 600 eV, 5 Å more vacuum, denser k-points or a finer mesh for the bands moved r²SCAN's conductance by at most 1.1%, its excess energy by 0.4% and its work function by 0.03 eV (0.7%). ", "lab_check": "The conductance hasn't been checked against measurements. The work functions missed our check, on 24 clean faces of ten elements, in films of 1.5 nm or more, against Derry, Kern and Worth's recommended values (as arXiv:1902.07811 quotes them). On average r²SCAN's were 0.28 eV (5.9%) off, PBEsol's 0.20 eV (4.2%) and RPBE's 0.41 eV (8.7%), mostly too low, where our mark was 5%. Their changes between faces were 38 to 43% off, against a mark of 35%, though about 89% had the right sign.", "doubts": ["Some of these results are doubtful; see the notes after them."], "results": {"r²SCAN": {"ballistic_conductance_along": {"[1-10]": {"in_quanta_of_2e2_over_h_per_nm_of_width": 6.2, "per_area_of_the_cross_section_per_fOhm_m2": 0.618, "the_bulk's_per_fOhm_m2": 1.65, "over_the_bulk's": 0.375, "quanta_with_the_chemical_potential_shifted_by_eV": {"-0.2": 6.54, "-0.1": 6.46, "+0.1": 5.9, "+0.2": 5.55}, "percent_in_the_up_spin": 47, "conductivity_over_the_bulk's_if_all_states_had_one_lifetime": 0.181}, "[001]": {"in_quanta_of_2e2_over_h_per_nm_of_width": 8.84, "per_area_of_the_cross_section_per_fOhm_m2": 0.881, "the_bulk's_per_fOhm_m2": 1.49, "over_the_bulk's": 0.593, "quanta_with_the_chemical_potential_shifted_by_eV": {"-0.2": 9.38, "-0.1": 9.12, "+0.1": 8.34, "+0.2": 7.53}, "percent_in_the_up_spin": 48, "conductivity_over_the_bulk's_if_all_states_had_one_lifetime": 0.318}}, "density_of_states_at_the_chemical_potential_per_eV_and_atom_of_the_conductor": 0.382, "the_bulk's_density_of_states": 0.388, "work_function_eV": 4.19, "excess_energy_eV_per_atom": 0.326, "excess_energy_per_nominal_surface_J_m2": 1.91, "moments_in_the_atoms'_spheres_muB": {"least": -0.02, "most": 0.28, "sum": 0.57}}, "PBEsol": {"lengths_scaled_by": 0.9947, "ballistic_conductance_along": {"[1-10]": {"in_quanta_of_2e2_over_h_per_nm_of_width": 7.74, "per_area_of_the_cross_section_per_fOhm_m2": 0.775, "the_bulk's_per_fOhm_m2": 1.67, "over_the_bulk's": 0.465, "quanta_with_the_chemical_potential_shifted_by_eV": {"-0.2": 7.99, "-0.1": 7.79, "+0.1": 7.95, "+0.2": 8.01}, "percent_in_the_up_spin": 56, "conductivity_over_the_bulk's_if_all_states_had_one_lifetime": 0.21}, "[001]": {"in_quanta_of_2e2_over_h_per_nm_of_width": 7.65, "per_area_of_the_cross_section_per_fOhm_m2": 0.766, "the_bulk's_per_fOhm_m2": 1.5, "over_the_bulk's": 0.511, "quanta_with_the_chemical_potential_shifted_by_eV": {"-0.2": 9.25, "-0.1": 8.14, "+0.1": 7.65, "+0.2": 7.57}, "percent_in_the_up_spin": 49, "conductivity_over_the_bulk's_if_all_states_had_one_lifetime": 0.249}}, "density_of_states_at_the_chemical_potential_per_eV_and_atom_of_the_conductor": 0.428, "the_bulk's_density_of_states": 0.391, "work_function_eV": 4.14, "excess_energy_eV_per_atom": 0.395, "excess_energy_per_nominal_surface_J_m2": 2.34, "moments_in_the_atoms'_spheres_muB": {"least": 0.0, "most": 0.12, "sum": 0.27}}, "RPBE": {"lengths_scaled_by": 1.0086, "ballistic_conductance_along": {"[1-10]": {"in_quanta_of_2e2_over_h_per_nm_of_width": 7.07, "per_area_of_the_cross_section_per_fOhm_m2": 0.698, "the_bulk's_per_fOhm_m2": 1.62, "over_the_bulk's": 0.432, "quanta_with_the_chemical_potential_shifted_by_eV": {"-0.2": 7.59, "-0.1": 7.55, "+0.1": 6.77, "+0.2": 6.86}, "percent_in_the_up_spin": 55, "conductivity_over_the_bulk's_if_all_states_had_one_lifetime": 0.202}, "[001]": {"in_quanta_of_2e2_over_h_per_nm_of_width": 7.92, "per_area_of_the_cross_section_per_fOhm_m2": 0.783, "the_bulk's_per_fOhm_m2": 1.45, "over_the_bulk's": 0.539, "quanta_with_the_chemical_potential_shifted_by_eV": {"-0.2": 9.15, "-0.1": 8.47, "+0.1": 7.58, "+0.2": 7.52}, "percent_in_the_up_spin": 50, "conductivity_over_the_bulk's_if_all_states_had_one_lifetime": 0.273}}, "density_of_states_at_the_chemical_potential_per_eV_and_atom_of_the_conductor": 0.451, "the_bulk's_density_of_states": 0.413, "work_function_eV": 3.96, "excess_energy_eV_per_atom": 0.284, "excess_energy_per_nominal_surface_J_m2": 1.64, "moments_in_the_atoms'_spheres_muB": {"least": -0.01, "most": 0.18, "sum": 0.37}}, "PBEsol+SOC": {"no_result": "It's magnetic in PBEsol, and we added spin–orbit coupling only where there are no moments."}}, "agreement_on_the_conductance_per_area": {"[1-10]": {"range_across_methods_as_percent_of_their_mean": 23, "it_is": "below the bulk's in every method"}, "[001]": {"range_across_methods_as_percent_of_their_mean": 14, "it_is": "below the bulk's in every method"}}, "inside_the_film": {"about": "In r²SCAN. The shares of the conductance along [1-10] weigh each state by its projections on the atoms' spheres, which favour d orbitals.", "layers": 5, "spacings_of_the_top_layers_in_the_bulk_and_here_A": [[1.556, 1.421], [1.556, 1.594], [1.556, 1.594]], "percent_of_the_conductance_by_layer_from_the_top": [["TaN", 24.8], ["TaN", 17.5], ["TaN", 15.3], ["TaN", 17.5], ["TaN", 24.8]]}, "structure_in_r²SCAN": {"repeat_A": [[3.111, 0.0, 0.0], [0.0, 4.3996, 0.0]], "currents'_directions": {"[1-10]": [1.0, 0.0, 0.0], "[001]": [0.0, 1.0, 0.0]}, "atoms_A": [["N", 0.051, 2.136, 7.496], ["Ta", 0.031, -0.095, 7.63], ["N", 1.493, 0.157, 9.088], ["Ta", 1.632, 2.327, 8.879], ["N", 0.045, 2.115, 10.577], ["Ta", -0.149, -0.12, 10.577], ["N", 1.493, 0.157, 12.067], ["Ta", 1.632, 2.327, 12.275], ["N", 0.051, 2.136, 13.659], ["Ta", 0.031, -0.095, 13.525]], "their_moments_muB": [0.0, 0.27, 0.01, -0.02, 0.01, 0.02, 0.01, -0.02, 0.0, 0.27]}, "notes_on_the_results": {"doubts": ["In this crystal's thicker (110) films even the interior relaxes away from rock salt, by about 0.2 Å, to below the ideal crystal that is our reference. So the excess energy for each area keeps falling with thickness (in r²SCAN from 2.11 J/m² at 0.47 nm to 1.21 at 1.87 nm), and isn't a surface energy. Nor is the conductance over the bulk's only an effect of size.", "It has moments in r²SCAN, unlike the bulk in these runs. r²SCAN tends to overestimate a metal's moments, so they may be too large or spurious."]}, "run_times": ["r²SCAN relaxation of a bulk crystal, in VASP, 2 runs (2 atoms): 19 to 34 s each on 16 vCPUs (AMD EPYC, Intel Xeon).", "r²SCAN bands of a bulk crystal, in VASP (2 atoms): 285 s on 16 vCPUs (Intel Xeon).", "PBEsol relaxation of a bulk crystal, in VASP, 2 runs (2 atoms): 20 to 42 s each on 16 vCPUs (AMD EPYC, Intel Xeon).", "PBEsol bands of a bulk crystal, in VASP (2 atoms): 101 s on 16 vCPUs (Intel Xeon).", "RPBE relaxation of a bulk crystal, in VASP, 2 runs (2 atoms): 15 to 23 s each on 16 vCPUs (AMD EPYC).", "RPBE bands of a bulk crystal, in VASP (2 atoms): 81 s on 16 vCPUs (AMD EPYC).", "PBEsol bands with spin–orbit coupling of a bulk crystal, in VASP (2 atoms): 402 s on 16 vCPUs (Intel Xeon).", "PBEsol relaxation of a film, in VASP, 2 runs (10 atoms): 137 to 398 s each on 16 vCPUs (Intel Xeon).", "r²SCAN relaxation of a film, in VASP, 2 runs (10 atoms): 1,347 to 1,563 s each on 16 vCPUs (AMD EPYC, Intel Xeon).", "r²SCAN single point of a film, in VASP, 3 runs (10 atoms): 854 to 4,068 s each on 16 vCPUs (AMD EPYC).", "r²SCAN relaxation of a film, in VASP, which ended unfinished (10 atoms): 2,142 s on 16 vCPUs (AMD EPYC).", "r²SCAN bands of a film, in VASP (10 atoms): 17,295 s on 16 vCPUs (Intel Xeon).", "r²SCAN single point of a bulk crystal, in VASP (2 atoms): 103 s on 16 vCPUs (AMD EPYC).", "PBEsol bands of a film, in VASP (10 atoms): 8,786 s on 16 vCPUs (AMD EPYC).", "PBEsol single point of a film, in VASP (10 atoms): 496 s on 16 vCPUs (AMD EPYC).", "PBEsol single point of a bulk crystal, in VASP (2 atoms): 28 s on 16 vCPUs (AMD EPYC).", "RPBE bands of a film, in VASP (10 atoms): 10,374 s on 16 vCPUs (AMD EPYC).", "RPBE single point of a film, in VASP (10 atoms): 495 s on 16 vCPUs (Intel Xeon).", "RPBE single point of a bulk crystal, in VASP (2 atoms): 48 s on 16 vCPUs (AMD EPYC)."]}